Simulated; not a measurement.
{"reaction": "SiCl3(hfac) → SiCl3 + hfac", "what": "Loss of hfac from trichloro(hexafluoroacetylacetonato)silane as a radical, in the gas", "ligands": {"hfac": "hexafluoroacetylacetonato"}, "about": "Each species is calculated as one uncharged molecule in vacuum, in its lowest form found, whatever its form in a real solid, liquid or vapour. Molecules are chosen to fill series, and some have never been made.", "series": ["Loss of hfac from MCl3(hfac) as a radical, in the gas", "Loss of X from SiCl3X as a radical, in the gas", "Loss of hfac from Si(hfac)Z3 as a radical, in the gas"], "method": {"program": "The DFT code, in Gaussian basis sets, with all electrons and scalar relativity (X2C).", "structures": "Shapes, conformers and spins were searched with the learned potential OrbMol-v2. The lowest few of each spin were then relaxed in PBE0-D3(BJ), which also gave the harmonic vibrations. That used x2c-TZVPPall on C and H, and the energies' basis on other atoms.", "energies": "Single points on those structures, each with a search for lower electronic states, in x2c-TZVPPall (quadruple zeta from K on) with added diffuse functions, and with no counterpoise correction. Open shells are unrestricted, and so is a singlet where that lowers it. Each species has the spin that is lowest in ωB97M-V, which is the main method. ωB97M(2) is a double hybrid.", "CCSD(T)": "On restricted Hartree–Fock orbitals, in x2c-TZVPPall, plus MP2's change on going to x2c-QZVPPall with added diffuse functions. Hf to Hg instead have cc-pwCVTZ-PP and cc-pwCVQZ-PP, with core potentials. The valence is correlated, with any shells just under it, and the rest is frozen. It isn't extrapolated to a complete basis.", "thermal_terms": "An ideal gas at 1 bar, of rigid rotors with PBE0-D3(BJ)'s unscaled harmonic vibrations. The entropy of modes under about 100 cm⁻¹ is damped by Grimme's formula. Only one conformer counts, so entropies and free energies of floppy molecules are rough. All the methods share these terms, and the spin–orbit shift.", "charges_and_bond_orders": "Intrinsic charges and spin populations come from the DFT code's own form of intrinsic atomic orbitals, and bond orders are Wiberg–Mayer indices in similar orbitals.", "spin_orbit_coupling": "Only degenerate radicals' first-order lowering is counted, from their PBE0 orbitals, or for a free atom from the DFT code's built-in PBE atom."}, "check_against_measurements": "This reaction counts as unchecked, as the check had too few cases like it. On 36 measured main-group bond enthalpies (nearly all to H, halogens or alkyls, and none of them to Ga or In), ωB97M-V is off by a mean of 10 kJ/mol (3.1%), and passes the marks that were set beforehand.", "check_of_the_search": "Of 139 random reactions that were searched again, with 2.5 times the effort and other random starts, 0 of 263 species and 2 of 32 saddles came out over 4 kJ/mol lower. The largest fall in a barrier was 41 kJ/mol (13%). The reaction enthalpies moved by a mean of 0.1 kJ/mol (0.04%). That leaves out 1 whose repeat hadn't ended.", "products_less_reactants": {"enthalpy_at_298_K_kJ_per_mol": {"ωB97M-V": 415.8, "PBE0-D3(BJ)": 386.8, "r²SCAN-D4": 379.6, "ωB97M(2)": 417.2, "CCSD(T)": 417.2}, "agreement": "The 5 values agree on its sign. They span 38 kJ/mol, or 9% of ωB97M-V's.", "its_parts_kJ_per_mol": {"ωB97M-V electronic energy": 427.6, "spin–orbit shift": 0.0, "PBE0-D3(BJ) zero-point energy": -12.5, "heating to 298 K": 0.8}, "PBE0-D3(BJ)_entropy_at_298_K_J_per_mol_K": 206, "ωB97M-V_Gibbs_energy_at_1_bar_kJ_per_mol": {"298 K": 354, "500 K": 310, "700 K": 266}, "D3(BJ)_dispersion's_part_of_PBE0's_value_kJ_per_mol": 17.9}, "the_broken_bond_in_PBE0-D3(BJ)": {"ligand": "hfac", "binds": "by 1 of its 2 possible donor atoms", "distances_Å": {"Si–O": [1.643, 3.121]}, "sum_of_those_bonds'_orders": 0.68, "relaxed_force_constant_N_per_m": 412, "ligand's_intrinsic_charge_e": -0.49, "ligand's_Bader_charge_e": -0.84, "electronic_energy_to_part_the_unrelaxed_fragments_kJ_per_mol": 446, "their_relaxation_afterwards_kJ_per_mol": {"the rest": -3, "the ligand": -46}}, "ceilings_on_the_rate": {"method": "A rough ceiling, as no path was searched: the equilibrium constant, times the rate at which the two products would rejoin if every collision of hard spheres 5 Å across did so, and at most kT/h. A barrier to rejoining, a change of spin or the need to line up makes the real rate lower, perhaps by powers of ten. It's the forward rate alone, in the high-pressure limit, so a small molecule at a reactor's pressure can be far slower, and a surface far faster. The rates aren't checked against measurements, and an error of 10 kJ/mol changes one 8-fold at 300 °C. The methods share their entropies, whose error can be tenfold too, and isn't in the spread.", "200 °C": {"log10_of_the_rate_per_s": {"ωB97M-V": -25.3, "PBE0-D3(BJ)": -22.0, "r²SCAN-D4": -21.3, "ωB97M(2)": -25.4, "CCSD(T)": -25.4}, "spread_across_methods_in_powers_of_ten": 4.1, "in_ωB97M-V": {"set_by": "the products' parting", "ΔH_kJ_per_mol": 414, "log10_of_the_prefactor_of_exp(−ΔH/RT)_per_s": 20.5}}, "300 °C": {"log10_of_the_rate_per_s": {"ωB97M-V": -17.2, "PBE0-D3(BJ)": -14.5, "r²SCAN-D4": -13.9, "ωB97M(2)": -17.3, "CCSD(T)": -17.3}, "spread_across_methods_in_powers_of_ten": 3.4, "in_ωB97M-V": {"set_by": "the products' parting", "ΔH_kJ_per_mol": 413, "log10_of_the_prefactor_of_exp(−ΔH/RT)_per_s": 20.5}}, "400 °C": {"log10_of_the_rate_per_s": {"ωB97M-V": -11.5, "PBE0-D3(BJ)": -9.3, "r²SCAN-D4": -8.7, "ωB97M(2)": -11.6, "CCSD(T)": -11.6}, "spread_across_methods_in_powers_of_ten": 2.9, "in_ωB97M-V": {"set_by": "the products' parting", "ΔH_kJ_per_mol": 412, "log10_of_the_prefactor_of_exp(−ΔH/RT)_per_s": 20.5}}}, "species": [{"species": "SiCl3(hfac)", "name": "trichloro(hexafluoroacetylacetonato)silane", "formula": "C5HCl3F6O2Si", "spin": "singlet", "starts_relaxed": {"by the learned potential": 32, "by DFT, until clearly higher": 6}, "in_PBE0-D3(BJ)": {"bonds_to_the_centre": [{"ligand": "Cl", "count": 1, "distances_Å": {"Si–Cl": 2.006}, "bond_order": 0.95, "relaxed_force_constant_N_per_m": 327, "ligand's_intrinsic_charge_e": -0.26}, {"ligand": "Cl", "count": 2, "distances_Å": {"Si–Cl": 2.021}, "bond_order": 0.92, "relaxed_force_constant_N_per_m": 306, "ligand's_intrinsic_charge_e": -0.28}, {"ligand": "hfac", "count": 1, "binds": "by 1 of its 2 possible donor atoms", "distances_Å": {"Si–O": [1.643, 3.121]}, "sum_of_those_bonds'_orders": 0.68, "relaxed_force_constant_N_per_m": 412, "ligand's_intrinsic_charge_e": -0.49}], "angles_degrees": {"Cl–Si–Cl": [109, 113], "Cl–Si–O": [107, 109, 110]}, "centre's_charge_e": {"intrinsic": 1.31, "Bader": 3.06}, "dipole_moment_D": 0.97, "highest_filled_level_eV": -8.72, "orbital_gap_eV": 5.58, "zero_point_energy_kJ_per_mol": 192.7, "entropy_at_298_K_J_per_mol_K": 575, "strongest_harmonic_infrared_bands_[cm⁻¹,km/mol]": [[1175, 366], [1198, 264], [1244, 582], [1296, 496], [1455, 238]], "atoms_Å": "Si 0.000 0.000 0.000; Cl 0.264 -1.711 -1.013; Cl -1.930 0.121 0.585; Cl 1.191 0.151 1.621; F 0.774 4.741 -0.778; C 0.076 3.610 -0.812; F -0.639 3.527 0.312; F -0.775 3.675 -1.835; C 0.971 2.390 -0.943; O 0.265 1.270 -1.009; C 2.300 2.503 -1.027; C 3.198 1.364 -1.194; C 4.677 1.756 -1.433; F 4.777 2.521 -2.527; F 5.129 2.470 -0.394; F 5.445 0.696 -1.585; O 2.889 0.203 -1.164; H 2.725 3.496 -1.002"}}, {"species": "SiCl3", "name": "silicon trichloride", "formula": "Cl3Si", "spin": "doublet", "⟨S²⟩_in_ωB97M-V": 0.752, "starts_relaxed": {"by the learned potential": 16, "by DFT, until clearly higher": 3}, "in_PBE0-D3(BJ)": {"bonds_to_the_centre": [{"ligand": "Cl", "count": 3, "distances_Å": {"Si–Cl": 2.043}, "bond_order": 0.97, "relaxed_force_constant_N_per_m": 277, "ligand's_intrinsic_charge_e": -0.28}], "angles_degrees": {"Cl–Si–Cl": [109]}, "centre's_charge_e": {"intrinsic": 0.83, "Bader": 2.2}, "centre's_intrinsic_spin_population": 0.73, "dipole_moment_D": 0.56, "highest_filled_level_eV": -7.11, "orbital_gap_eV": 3.62, "zero_point_energy_kJ_per_mol": 13.2, "entropy_at_298_K_J_per_mol_K": 320, "strongest_harmonic_infrared_bands_[cm⁻¹,km/mol]": [[162, 2], [237, 5], [470, 19], [586, 336]], "atoms_Å": "Si 0.000 0.000 0.000; Cl 1.492 -1.090 -0.872; Cl 0.584 1.951 0.158; Cl -0.384 -0.747 1.862"}}, {"species": "hfac", "name": "the neutral radical of the hexafluoroacetylacetonato ligand", "formula": "C5HF6O2", "smiles": "[O]C(=CC(=O)C(F)(F)F)C(F)(F)F", "spin": "doublet", "⟨S²⟩_in_ωB97M-V": 0.775}], "run_times": ["search over shapes, conformers and spins, with the learned potential OrbMol-v2, 3 runs (4 to 18 atoms): 11 to 133 s each on 4 vCPUs (AMD EPYC).", "PBE0-D3(BJ) relaxations and vibrations, in the DFT code (18 atoms): 598 s on 16 vCPUs (AMD EPYC).", "single points in four functionals, with PBE0's charges and bond orders, in the DFT code (18 atoms): 85 s on 16 vCPUs (AMD EPYC).", "PBE0-D3(BJ) relaxations and vibrations, in the DFT code (4 atoms): 69 s on 4 vCPUs (AMD EPYC).", "single points in four functionals, with PBE0's charges and bond orders, in the DFT code (4 atoms): 15 s on 4 vCPUs (AMD EPYC).", "PBE0-D3(BJ) relaxations and vibrations, in the DFT code (14 atoms): 222 s on 8 vCPUs (AMD EPYC).", "single points in four functionals, with PBE0's charges and bond orders, in the DFT code (14 atoms): 73 s on 8 vCPUs (AMD EPYC).", "CCSD(T) in a triple-zeta basis, and MP2 in a quadruple-zeta one, in the DFT code (18 atoms): 36 s on one H200.", "CCSD(T) in a triple-zeta basis, and MP2 in a quadruple-zeta one, in the DFT code (4 atoms): 19 s on 8 vCPUs (AMD EPYC).", "CCSD(T) in a triple-zeta basis, and MP2 in a quadruple-zeta one, in the DFT code (14 atoms): 47 s on one H100.", "PBE0-D3(BJ) single points of the two unrelaxed fragments, in the DFT code (14 atoms): 15 s on 8 vCPUs (AMD EPYC)."]}